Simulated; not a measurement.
{"film": "amorphous MgSiO₃", "guest": "Rb", "method": "Plane-wave PAW DFT in our DFT code, at Γ, in fixed periodic cells with one added atom of the guest. Many starts were proposed by a learned potential, and r²SCAN found every structure here, with a cutoff of 330 eV, coarse grids and a held total spin. Energies are single points at those structures, with a free spin and the program's search for lower electronic states, in r²SCAN, r²SCAN+rVV10 and PBEsol at 570 eV, and in HSE06 and DD-PBE0 at 510 eV. (The cutoffs are smooth, and the program's warnings quote their upper ends, 10% higher.) Another method may prefer another site, spin or path than r²SCAN's. DD-PBE0 is PBE0 with 1/ε∞ of exact exchange, here 0.4. A full shell with a wide gap was tested for a magnetic state only in r²SCAN. There is no spin–orbit coupling, and no thermal or zero-point term. A cell's highest filled and lowest empty Kohn–Sham levels are given where they lie at the guest, shifted for its images, which can put them outside the gap.", "cells": "The film is modelled by 5 periodic cells, with no surface, which were chosen from 8 for a low energy and a wide gap. They were quenched from the melt, with springs to keep hot anions from pairing: 5 by the learned potential NEP89, under 1 GPa, at a median of about 9 K/ps. The learned potential PET-MAD-S 1.6 then annealed each briefly and kept whichever of 210 or more local disturbances lowered it, and r²SCAN+rVV10 relaxed it to zero stress. This record uses 2 of them.", "check_against_measurements": "We found no measured energy of solution or charge level to check these against. Ten ions' bonds in silica, two silicate glasses and As₂Se₃ were a mean of 3.7% from those in X-ray absorption, and mostly too long, which missed our mark of 3%. The measured ions have compensating charges nearby, which these lack, and six are in a glass of another composition.", "known_errors": "Cells scatter by a median 0.14 eV, and in 10 trials another seed's first search moved the stablest energy by a mean of 0.15 eV (each about 6% of a typical one), and at worst by 0.65 eV. In cells four times as large, 9 energies at charge +1 moved by a mean of 0.02 eV (about 1%), 16 at +2 by 0.10 eV (2%), and 10 at higher charges by 0.25 eV (5%), and at worst by 0.53 eV. About a tenth of charged sites have a potential that is centred away from the guest, and can be further off. VASP's r²SCAN, at the same structures, differed from 21 energies of solution by a mean of 0.04 eV (1.5%). A search twice as hard found a site over 0.1 eV lower for 16 of 81 charges, and ended that much higher for 3. Real films have rarer and deeper sites, and other defects, than a few small cells do, and their density may differ.", "film_alone": {"atoms_in_a_cell": {"Mg": 22, "O": 66, "Si": 22}, "density_g_per_cm3": 2.81, "r²SCAN_permittivity_at_Γ_as_a_median_of_three_cells": {"static": 7.14, "optical": 2.53}, "gap_at_Γ_eV": {"r²SCAN": 4.49, "r²SCAN+rVV10": 4.39, "PBEsol": 3.8, "HSE06": 5.57, "DD-PBE0": 7.84}}, "definitions": "An energy of solution is that of moving one atom from its own crystal (bcc Rb, relaxed in each semilocal method on a dense mesh), or from the vacuum, to the lowest site found in a cell. Any electrons go to or from the middle of that method's gap. A real contact sets another Fermi level, and each eV higher adds the charge × 1 eV, so a negative energy needn't mean that the metal dissolves. A charge is the whole cell's, and needn't be the guest's oxidation state. Its images are corrected by Kumagai and Oba's scheme. Charges from 0 to +1 were tried. A learned potential relaxed over 100 starts in a cell, in its voids and its bonds, and at each charge r²SCAN relaxed the lowest few and some others. The guest replaces no atom, so a slow reaction with the film could end lower. A charge has values only if r²SCAN leaves no loose electron, hole or spin in the film in at least half of the cells, though the film's own bonds may take up or give a pair of electrons. A level under 0 or over the gap lies in a band. Two of the film's atoms count as bonded up to 0.33 Å over their covalent radii's sum, unless both are Si, Ge, B or P and they share two or more N, O or C neighbours. A bond is listed as broken or made only if their distance also changes by over 0.5 Å, and a metal's contacts with metals, Si or Ge aren't listed.", "stablest_charge_at_mid-gap": {"r²SCAN": "+1", "r²SCAN+rVV10": "+1", "PBEsol": "+1", "HSE06": "+1", "DD-PBE0": "+1"}, "its_mean_energy_of_solution_eV": {"from_its_crystal": {"r²SCAN": -2.07, "r²SCAN+rVV10": -2.38, "PBEsol": -2.03}, "from_the_free_atom": {"r²SCAN": -2.81, "r²SCAN+rVV10": -3.2, "PBEsol": -2.86, "HSE06": -2.76, "DD-PBE0": -3.11}}, "references'_moments_μB": {"the_free_atom": 1.0}, "methods_agree_on": {"the_sign_from_its_crystal": true, "the_sign_from_the_free_atom": true}, "by_charge": {"+1": {"mean_from_its_crystal_eV": {"r²SCAN": -2.07, "r²SCAN+rVV10": -2.38, "PBEsol": -2.03}, "mean_from_the_free_atom_eV": {"r²SCAN": -2.81, "r²SCAN+rVV10": -3.2, "PBEsol": -2.86, "HSE06": -2.76, "DD-PBE0": -3.11}, "r²SCAN_lowest_sites": {"cell 1": {"from_its_crystal_eV": -2.07, "charge_correction_in_that_eV": 0.27, "film's_bonds_changed": {"broken": {"Mg–O": 2}, "made": {"Mg–O": 3}}, "neighbours_Å": "O 2.70, O 2.74, O 2.77, O 2.91, O 2.95, O 3.02, O 3.17, O 3.31", "guest's_Bader_charge_e": 0.85, "cell's_moment_μB": 0, "highest_filled_level": {"over_the_film's_valence_edge_eV": -0.61, "share_on_the_guest": 0.0}, "atoms_within_3.6_Å_of_the_guest_xyz": "O -0.83 -0.29 -2.55; O 1.59 -2.21 0.38; O 2.65 0.83 0.04; O -0.68 0.58 2.77; O -1.08 -2.11 1.77; O 0.92 2.79 0.70; Mg 0.98 -2.09 2.13; O 1.75 -0.31 2.62; O -1.54 2.28 -1.84; Mg -2.22 -0.72 2.49; Mg -0.53 3.37 -0.55; Si 2.48 2.31 0.69; Si -1.83 1.01 -2.79; O -3.33 -1.03 -0.16; Mg -2.46 -1.58 -1.99; Mg -0.39 2.63 2.38"}, "cell 2": {"from_its_crystal_eV": -2.07, "charge_correction_in_that_eV": 0.2, "film's_bonds_changed": {"broken": {"Mg–O": 8}, "made": {"Mg–O": 10}}, "neighbours_Å": "O 2.53, O 2.80, O 2.83, O 2.85, O 2.88, O 2.89, O 3.16, O 3.32", "guest's_Bader_charge_e": 0.86, "cell's_moment_μB": 0, "highest_filled_level": {"over_the_film's_valence_edge_eV": -0.29, "share_on_the_guest": 0.01}, "atoms_within_3.6_Å_of_the_guest_xyz": "O -0.70 -0.04 2.43; O 2.23 1.68 -0.17; O -1.41 1.76 -1.71; O 2.33 -1.63 0.10; O -1.45 -2.06 -1.39; O 1.38 -1.27 -2.20; O 0.07 3.16 -0.02; Si 1.52 2.81 0.77; O -1.03 -2.61 1.79; Si -1.60 -1.30 2.71; Si 2.81 -1.33 -1.43; O 1.19 2.36 2.27; Mg 0.60 0.01 -3.48; Mg -2.57 -2.42 0.29; Mg 0.24 -3.11 -1.70; Si -1.30 3.19 -0.95"}}}}, "charges_with_no_value": {"0": "In r²SCAN an electron lies in the film, away from the guest, in most or all of the cells."}, "doubts": ["Some of these results are doubtful; see the notes after them."], "notes_on_the_results": {"doubts": ["At charge +1 in cell 2, the film ends 0.36 eV lower in r²SCAN once the guest is taken out again, and that gain isn't counted."]}, "run_times": ["the guest's starting places, by geometry alone, 2 runs: 10 to 11 s each on 4 vCPUs (AMD EPYC 9755).", "relaxations with a learned potential, and not DFT, 8 runs (111 atoms): 4 to 36 s each on one shared H100.", "relaxations at each charge, in r²SCAN at the searches' cutoff, in our DFT code, 2 runs (111 atoms): 30 to 61 s each on one H100.", "single points in r²SCAN, then r²SCAN+rVV10, then PBEsol, with the search for lower states, in our DFT code, 4 runs (110 to 111 atoms): 44 to 97 s each on 8 vCPUs (AMD EPYC, AMD EPYC 9755).", "single points in HSE06, then DD-PBE0, with the search for lower states, in our DFT code, 2 runs (110 atoms): 12 s each on one H200.", "relaxations at each charge, in r²SCAN at the searches' cutoff, in our DFT code, 2 runs: 1 s each on 4 vCPUs (AMD EPYC 9755).", "single points in HSE06, then DD-PBE0, with the search for lower states, in our DFT code, 2 runs (111 atoms): 14 to 15 s each on one H100.", "relaxations of the film with the guest taken out, in r²SCAN at the searches' cutoff, in our DFT code, 2 runs (110 atoms): 60 to 80 s each on 4 vCPUs (AMD EPYC 9755).", "single points in r²SCAN, with the search for lower states, in our DFT code, 2 runs (110 atoms): 51 to 71 s each on 8 vCPUs (AMD EPYC 9755).", "the free atom in r²SCAN, in our DFT code (1 atoms): 24 s on 8 vCPUs (AMD EPYC).", "the free atom in r²SCAN+rVV10, in our DFT code (1 atoms): 31 s on 8 vCPUs (AMD EPYC).", "the free atom in PBEsol, in our DFT code (1 atoms): 10 s on 8 vCPUs (AMD EPYC).", "the free atom in HSE06, in our DFT code (1 atoms): 27 s on 8 vCPUs (AMD EPYC).", "the free atom in DD-PBE0, in our DFT code (1 atoms): 68 s on 8 vCPUs (AMD EPYC 9755).", "the guest's own crystal, relaxed in r²SCAN, in our DFT code (1 atoms): 12 s on 8 vCPUs (AMD EPYC).", "the guest's own crystal, relaxed in r²SCAN+rVV10, in our DFT code (1 atoms): 15 s on 8 vCPUs (AMD EPYC).", "the guest's own crystal, relaxed in PBEsol, in our DFT code (1 atoms): 9 s on 8 vCPUs (AMD EPYC)."]}